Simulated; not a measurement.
{"formula": "Sn6PSe3S2", "space_group": "C2/m", "property": "plasma frequency and Fermi velocity", "method": {"name": "r²SCAN+rVV10", "program": "The DFT code and BoltzTraP2 26.3.1", "known_error": "In our tests on 28 metals, its plasma frequencies missed the measured ones by 13% in the median and were mostly too high, most of all in the magnets Fe and FeSn, at 1.7 and 2.6 times the measured."}, "notes": ["BoltzTraP2 interpolated the bands from 1550 irreducible k-points. The sums over the Fermi surface are at 300 K, without spin–orbit coupling. The plasma frequency is Drude's, unscreened. All electrons are taken to have one mean free path λ, which isn't calculated. Correlations that make electrons heavier are left out."], "values": {"plasma_frequency_eV": 3.8, "rms_fermi_velocity_1e5_m_per_s": 7.23, "resistivity_times_mean_free_path_1e-16_ohm_m2": 25.7, "lowest_plasma_frequency_eV": 3.58, "highest_plasma_frequency_eV": 4.02, "resistivity_times_mean_free_path_along_best_axis_1e-16_ohm_m2": 23.1, "resistivity_times_mean_free_path_along_worst_axis_1e-16_ohm_m2": 29.2}, "structure": {"cell": {"a": 7.135, "b": 12.358, "c": 7.146, "beta": 109.24}, "sites": [["Sn", "4i", 0.2442, 0, 0.7595], ["Sn", "8j", 0.2404, 0.162, 0.2347], ["P", "2a", 0, 0, 0], ["Se", "2d", 0, 0.5, 0.5], ["Se", "4h", 0, 0.1631, 0.5], ["S", "4g", 0, 0.3304, 0]], "relaxed_in": "r²SCAN+rVV10", "starting_structure": "a calculated one from the Alexandria database"}, "ground_state": {"method": "r²SCAN+rVV10", "program": "dft", "energy_above_hull_meV_per_atom": 73, "magnetic_order": "none"}, "notes_on_the_results": {"notes": ["The plasma frequency is 4.02 eV along [10−1], 3.81 along [101] and 3.58 along b, with a root mean square of 3.80. On their own k-mesh, these sums have 0.26 states per eV and atom at the Fermi level.", "The resistivity times λ is 23.1 × 10⁻¹⁶ Ω m² at 4° from [10−1], 25.6 at 4° from [101] and 29.2 along b, with a harmonic mean of 25.7."]}, "run_times": {"this_property": ["r²SCAN+rVV10 single point with band energies, 7 runs (12 atoms, 180 k-points): from 16 s (bands at 88 k-points) to 75 s (bands at 1,550 k-points) on 16 vCPUs (AMD EPYC), summing to 3.8 min.", "BoltzTraP2, band interpolation and Boltzmann transport, 4 runs (12 atoms, 4 bands): from 4 s (88 irreducible k-points) to 12 s (1,550 irreducible k-points) on 4 vCPUs (Intel Xeon), summing to 26 s.", "Together these used 62 vCPU-minutes."]}}